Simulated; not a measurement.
{"formula": "CdZr4(PO4)6", "space_group": "R-3", "property": "lattice thermal conductivity", "of": {"temperature_K": 300}, "method": {"name": "the phonons' Boltzmann equation with three-phonon, four-phonon and isotope scattering, and wave-like tunnelling between branches, on forces from r²SCAN", "program": "The DFT code, and phono3py 4.13, with our own scripts for the force constants, the four-phonon rates and the isotopes' scattering", "known_error": "In our test of r²SCAN near 300 K on 44 crystals that are bonded in three dimensions, it lay typically 13% above single crystals' measured values and 50% above polycrystals', and one in ten was off by a factor of 2. Our first tests had four-phonon rates from the quartic constants alone. With this record's method, on r²SCAN's or r²SCAN+rVV10's forces from the DFT code, 68 crystals' conductivities near 300 K lay a median of 12% above their measured values, and missed them by a factor of 1.3 on average. Most of those have no molecular ion."}, "notes": ["The crystal is taken as perfectly ordered, and any mixing of its elements on one kind of site, as in a solid solution, would usually lower the conductivity, and greatly if their masses differ widely.", "The conductivity is a mean over directions, for the perfect lattice as it is at 0 K, whether or not that survives to this temperature.", "The force constants were fitted to the forces in 48 randomly displaced supercells, with Born charges found by perturbation theory with r²SCAN.", "The strongest bonds set the cubic forces' share, which says little of a loosely held atom.", "The carriers' medians are weighted by the heat that each mode carries, and that of the free path needn't be the product of the other two. These medians follow whichever modes still carry the heat, so more scattering can raise them.", "Branches are counted from the lowest at each wavevector.", "The phonons' mesh has 225 wavevectors, and a listed mode's share of the heat is that of all its equivalent wavevectors together. The modes nearest Γ also stand for the longer waves that the mesh misses, so their shares, and those of the lowest frequencies, depend on the mesh.", "Tunnelling between branches is in the conductivity, and is left out of the shares of the heat and of the medians.", "An element's sites are numbered in the order in which the structure lists them.", "Wavevectors q are in the reciprocal axes of the conventional cell.", "The remaining notes are on the crystal's structure and ground state.", "The gap in r²SCAN is typically 20 to 30% too narrow, by our tests."], "values": {"conductivity_W_per_m_K": 1.5, "conductivity_by_axis_W_per_m_K": {"a": 1.6, "b": 1.6, "c": 1.2}, "isotopically_pure_conductivity_W_per_m_K": 1.5, "conductivity_in_100_nm_grains_W_per_m_K": 1.3, "conductivity_by_axis_within_one_100_nm_grain_W_per_m_K": {"a": 1.5, "b": 1.5, "c": 1.1}, "frequency_below_which_heat_is_carried_in_100_nm_grains_cm-1": {"50%": 80, "90%": 274}, "percent_of_heat_by_the_lowest_three_branches_in_100_nm_grains": 43, "lattice_thermal_diffusivity_mm2_per_s": 0.79, "isochoric_heat_capacity_MJ_per_m3_K": 1.88, "heat_carriers": {"median_free_path_nm": 4.4, "median_speed_km_per_s": 2.5, "median_lifetime_ps": 2.4, "percent_of_heat_capacity_that_carries_half_the_heat": 1.1}, "frequency_below_which_heat_is_carried_cm-1": {"50%": 58, "90%": 245}, "percent_of_heat_by_frequency_cm-1": {"0 to 50": 46, "50 to 100": 18, "100 to 150": 17, "150 to 200": 6, "200 to 250": 4, "250 to 300": 3, "300 to 350": 2, "350 to 400": 3, "over 400": 3}, "percent_of_heat_by_branch": {"1": 19, "2": 26, "3": 7, "4": 1, "5": 1, "6": 2, "7 to 105": 44}, "modes_that_carry_the_most_heat": [{"branch": 2, "at": "q = (1/5, 0, 0)", "equivalent_wavevectors": 6, "frequency_cm-1": 32, "speed_km_per_s": 3.6, "lifetime_ps": 16, "percent_of_heat": 10.0}, {"branch": 2, "at": "q = (0, 1/5, 1/3)", "equivalent_wavevectors": 6, "frequency_cm-1": 34, "speed_km_per_s": 3.1, "lifetime_ps": 13, "percent_of_heat": 4.8}, {"branch": 1, "at": "q = (0, 1/5, 1/3)", "equivalent_wavevectors": 6, "frequency_cm-1": 32, "speed_km_per_s": 3.1, "lifetime_ps": 12, "percent_of_heat": 4.4}, {"branch": 2, "at": "q = (1/5, 0, 1/3)", "equivalent_wavevectors": 6, "frequency_cm-1": 37, "speed_km_per_s": 3.3, "lifetime_ps": 9.6, "percent_of_heat": 3.9}, {"branch": 1, "at": "q = (1/5, 0, 0)", "equivalent_wavevectors": 6, "frequency_cm-1": 30, "speed_km_per_s": 2.9, "lifetime_ps": 8.7, "percent_of_heat": 3.4}, {"branch": 1, "at": "q = (1/5, 0, 1/3)", "equivalent_wavevectors": 6, "frequency_cm-1": 35, "speed_km_per_s": 3.1, "lifetime_ps": 8.9, "percent_of_heat": 3.3}, {"branch": 3, "at": "q = (0, 0, 1/3)", "equivalent_wavevectors": 2, "frequency_cm-1": 29, "speed_km_per_s": 5.7, "lifetime_ps": 12, "percent_of_heat": 3.0}, {"branch": 1, "at": "q = (0, 0, 1/3)", "equivalent_wavevectors": 2, "frequency_cm-1": 19, "speed_km_per_s": 3.6, "lifetime_ps": 20, "percent_of_heat": 2.1}], "heat_capacity_weighted_anharmonic_linewidth_percent_of_frequency": 3.2, "cubic_forces_at_classical_thermal_displacements_percent_of_harmonic": 13, "four_phonon_percent_of_heat_carrying_phonons_scattering": 12, "tunnelling_percent_of_conductivity": 36}, "structure": {"cell": {"a": 8.901, "c": 22.205}, "sites": [["Cd", "3a", 0, 0, 0], ["Zr", "6c", 0, 0, 0.1479], ["Zr", "6c", 0, 0, 0.3643], ["P", "18f", 0.0113, 0.2936, 0.7463], ["O", "18f", 0.0123, 0.1974, 0.8037], ["O", "18f", 0.0259, 0.202, 0.6909], ["O", "18f", 0.028, 0.208, 0.4133], ["O", "18f", 0.0245, 0.8379, 0.9196]], "relaxed_in": "r²SCAN", "starting_structure": "a calculated one from the Materials Project"}, "ground_state": {"method": "r²SCAN", "program": "dft", "energy_above_hull_meV_per_atom": 0, "magnetic_order": "none"}, "notes_on_the_results": {"notes": ["The isotopes' scattering is by Tamura's formula, with each atom's density of modes from our own sum over 9,523 wavevectors, in place of phono3py's widths.", "The four-phonon rates are our own sum of the golden rule. Beside the quartic constants, their amplitude has the cubic ones in second order, which cancel much of the quartic term where stiff bonds swing.", "Resonances, which the three-phonon rates already count, are subtracted from the four-phonon ones, and a rate that then falls below zero is set to zero.", "The mean conductivity may not be converged, since in the relaxation-time approximation it changes by 13% between a coarser mesh of phonons and this one.", "The conductivity along c may not be converged, since the mesh of phonons has no more wavevectors along c than the coarser one that checks it.", "The values along a and b are rough, since in the relaxation-time approximation they change by 22% between a coarser mesh of phonons and this one.", "The conductivity would be 10% higher without four-phonon scattering, and unchanged in the relaxation-time approximation.", "Our own correction for the longest sound waves, which phono3py's mesh samples poorly, gives 9% of the conductivity.", "The grains' walls are taken to scatter every phonon. The conductivity in grains includes 0.54 W/(m K) of tunnelling, which was calculated again with the walls' scattering added to the modes' widths. The values by axis within one grain include tunnelling.", "Tunnelling isn't calculated again for the mean values without four-phonon scattering and with one isotope of each element, but is held at 0.53 W/(m K).", "By the fitted force constants, the lowest optical mode at Γ is 67 cm⁻¹, moving the atoms mostly perpendicular to c, with 81% of its kinetic energy on Cd; and the lowest mode of the waves that double the cell, at q = (1/2, 0, 1/2), is 44 cm⁻¹, with 42% of its kinetic energy on O (12% on O1 and 12% on O4), 25% on Cd, 20% on Zr (15% on Zr2) and 13% on P. A mode can be low because its atoms are heavy, so these shares needn't show which atom is held most loosely.", "A separate calculation of its harmonic spectrum, by frozen waves, found no imaginary mode at its own wavevectors."]}, "run_times": {"this_property": ["Drawing of randomly displaced supercells: 3 s on 4 vCPUs (AMD EPYC).", "r²SCAN single point, 52 runs: from 10 s (105 atoms, 2 k-points) to 42 s (140 atoms, 2×2×2 k-mesh) on 16 vCPUs, summing to 18 min.", "r²SCAN DFPT permittivity and Born charges with their ground state (35 atoms, 25 k-points, further k-points of its own for the field's response): 20 s on 16 vCPUs (AMD EPYC).", "phono3py and our own script, phonon Boltzmann transport with three-phonon scattering and randomly sampled four-phonon processes, after a fit of force constants to given forces (35 atoms, 225 three-phonon q-points): 19 min on 16 vCPUs (AMD EPYC).", "Together these used 10 vCPU-hours."]}}